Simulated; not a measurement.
{"formula": "Y2AuIn8", "space_group": "P4/mmm", "property": "optical response and colour of a metal", "method": {"name": "r²SCAN", "program": "dft", "known_error": "In our tests on 21 metals, its reflectance near 633 nm missed the measured one by 4 percentage points in the median, but by 19 to 28 in copper, TiN and AuAl₂, and in an earlier test by 38 in VN."}, "notes": ["The spectrum is that of independent particles, without local fields or spin–orbit coupling. The free electrons' damping isn't calculated, but taken as 0.1 eV. The transitions between bands are smeared by 0.1 eV, and their lifetimes, which would smooth peaks and dips, are left out.", "A reflectance is a flat surface's at normal incidence, and the colour is that of its mirror reflection in daylight. They and ε are means over polarisations. The film is free-standing and has that mean ε, and the sunlight is AM1.5G. The sphere is far smaller than the wavelength, and a value for a range is a mean over photon energy.", "The lowest plasmon is taken as the first energy at which ε₁ rises through zero with an ε₂ under 2, or under 5 if that zero is sharp. The strongest peak of energy loss can lie far higher. Over 8 eV ε₁ often grazes zero, so the plasmon can be many eV wide, and another zero could have counted. Its energy hasn't been tested against measurement."], "structure": {"cell": {"a": 4.725, "c": 12.076}, "sites": [["Y", "2g", 0, 0, 0.3145], ["Au", "1a", 0, 0, 0], ["In", "2e", 0, 0.5, 0.5], ["In", "2h", 0.5, 0.5, 0.3113], ["In", "4i", 0, 0.5, 0.1312]], "relaxed_in": "r²SCAN", "starting_structure": "a calculated one from the Alexandria database"}, "values": {"unscreened_plasma_energy_of_free_electrons_eV": 4.78, "least_unscreened_plasma_energy_over_polarisations_eV": 3.74, "polarisation_of_plasmon_and_onset": "across c", "lowest_plasmon_eV": 11.89, "interband_onset_eV": null, "reflectance_percent": {"450 nm": 67, "550 nm": 68, "633 nm": 70, "650 nm": 70}, "permittivity_at_633_nm": {"ε1": -16, "ε2": 27}, "interband_ε2": {"0.5 eV": 124, "0.75 eV": 63, "1 eV": 42, "1.25 eV": 36, "1.5 eV": 32, "2 eV": 26, "3 eV": 12, "5 eV": 4.4}, "plasmonic_quality_−ε1/ε2_at_633_nm": 0.56, "colour_CIELAB": {"L*": 86, "a*": 0, "b*": 1, "C*": 1}, "sunlight_absorbed_by_an_opaque_piece_percent": 29, "daylight_through_a_10_nm_film_percent": 17, "width_of_hyperbolic_range_eV": 0.0, "absorption_of_a_small_sphere_in_water_um2_per_um3": {"400 to 700 nm": 12, "700 to 1350 nm": 3.6}, "mean_interband_ε2_from_800_to_2500_nm": 52}, "ground_state": {"method": "r²SCAN", "program": "dft", "energy_above_hull_meV_per_atom": 43, "magnetic_order": "none"}, "notes_on_the_results": {"notes": ["The free electrons' plasma energy is 4.78 eV (5.2 across c and 3.7 along c). The plasmon is given for light polarised across c, where the crystal conducts best. With the transitions between bands, the lowest plasmon lies at 11.89 eV, where that polarisation's ε₁ rises through zero and ε₂, with the free electrons' part, is 0.32.", "For light polarised across c, the ε₂ of the transitions between bands is already over 1 at 0.3 eV, the lowest energy that is looked at, so no onset is given. A clear window, in which it stays under 1 just above the plasmon, is looked for only where the plasmon lies under 5 eV.", "At 633 nm, depending on the polarisation, it reflects 69% across c and 72% along c, a contrast of 3 points.", "The absorption of a small sphere of it in water has no strong, clear peak between 0.5 and 5 eV, but rises to 97 μm² per μm³ by 5 eV. The sphere's plasmon needs ε₁ near −3.5 and a small ε₂."]}, "run_times": {"this_property": ["r²SCAN single point with independent-particle optics (11 atoms, 256 k-points, 128-point k-mesh for the optics, 159 bands, k·p interpolation between the k-points): 2.3 min on 4 vCPUs (AMD EPYC)."]}}